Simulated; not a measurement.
{"formula": "Ba2SrSeO6", "space_group": "Fm-3m", "property": "point defect", "of": {"defect": "La on Ba's site"}, "method": {"name": "HSE06 supercell at one k-point, with the atoms held where r²SCAN left them after a search in PBEsol, and corrected for its size", "program": "VASP 6.6.1, with our DFT code for the band gap and the permittivities, and pydefect 0.10.1 for the correction"}, "notes": ["VASP then ran HSE06 on four of the defect's structures and on the perfect cell, with the atoms held. Those are the states that were stable in r²SCAN or might become so, with any other spin that lay lowest in PBEsol but that neither of the two could hold, and the hybrid hasn't tested any other charge. The valence-band top is the perfect cell's highest level, moved by r²SCAN's step from its k-point to the true top, and the gap of 4.6 eV is HSE06's by our DFT code.", "Where La has a partly filled d or f shell, its levels are less sure, since its structures and spins come from semilocal functionals, and a hybrid too can misplace such a shell.", "This La has its usual valence at a charge of +1, so at −1 and −3 the last electrons may be trapped on the host's atoms beside it. Only the nearest neighbours are listed, so longer bonds may be left out.", "The remaining notes are on the crystal's structure and ground state.", "The gap in r²SCAN is typically 20 to 30% too narrow, by our tests."], "caution": "Some of these results are doubtful; see the notes after them.", "values": {"host_band_gap_eV": 4.57, "stable_charges": null, "transition_levels": [{"charges": "+1/-1", "above_valence_band_eV": null, "below_conduction_band_eV": null}, {"charges": "-1/-3", "above_valence_band_eV": null, "below_conduction_band_eV": null}]}, "structure": {"cell": {"a": 8.379}, "sites": [["Ba", "8c", 0.25, 0.25, 0.25], ["Sr", "4a", 0, 0, 0], ["Se", "4b", 0.5, 0.5, 0.5], ["O", "24e", 0.2838, 0, 0]], "relaxed_in": "r²SCAN", "starting_structure": "a calculated one from the Materials Project"}, "ground_state": {"method": "r²SCAN", "program": "our DFT code", "energy_above_hull_meV_per_atom": 0, "magnetic_order": "none"}, "notes_on_the_results": {"notes": ["Charges from +1 to −3 were calculated, in a supercell of 60 atoms whose images lie 10.3 Å apart. There, at one mean-value k-point, away from Γ, VASP relaxed 19 defect structures with PBEsol, and then, with r²SCAN, the best at each charge that the defect held. A relaxation stops, often at its first step in the second functional, once it is predicted to gain under 4 meV more in the first or 8 meV in the second, and that gain is counted. One that runs out of steps may have up to 50 meV left. The size correction (after Kumagai and Oba) uses a static permittivity of 16.8.", "The study in r²SCAN has these doubts. At a charge of −1, but for the move of the conduction-band bottom to HSE06's, electrons are bound hardly more deeply than in the perfect crystal, if at all, and may lie on the host. So that charge isn't counted. At a charge of −3, but for the move of the conduction-band bottom to HSE06's, electrons are bound hardly more deeply than in the perfect crystal, if at all, and may lie on the host. So that charge isn't counted. Whether a charge more negative than 0 is stable isn't known, since that turns on an energy that this method can't give. The hybrid ran only on its structures, so a level beside a charge of −1 and −3 isn't settled here either.", "As the Fermi level rises through the gap, the defect's charge seems to go from +1 to −1, then −3. (+1/−1) isn't settled: at a charge of 0, the search for a trapped electron found only one that has at most a quarter of its orbital on any one atom, and whose depth this method can't give. Such a carrier can still be a small polaron that one atom shares with its neighbours. By r²SCAN or r²SCAN+rVV10, with the self-interaction taken out, most that we examined had over two thirds of their orbital on seven atoms. Whatever that state's energy, the charges +1 and −1 cross 3.28 eV above the valence-band top and 1.28 eV below the conduction-band bottom, so the donor level is at least that deep. The charge of −1 may not be stable at all, since the state at a charge of 0 may lie lower. (−1/−3) isn't settled, and came out 3.87 eV above the valence-band top and 0.69 eV below the conduction-band bottom. It takes more than one electron at once (negative U), and there the charge −2 lies 0.40 eV higher.", "Counting from the valence-band top, the study from r²SCAN's energies, in the same gap, has (+1/−1) unsettled at 3.30 eV; (−1/−3) at 3.86 eV. Not all of that study's levels are settled.", "At a charge of +1, it has 12 O at 2.80 to 2.91 Å, 4 Se at 3.52 to 3.57 Å and 4 Sr at 3.68 to 3.70 Å, where Ba had 12 O at 2.98 Å, 4 Sr at 3.63 Å and 4 Se at 3.63 Å. At a charge of −1, it has 9 O at 2.25 to 3.15 Å, 4 Se at 3.47 to 3.73 Å and 4 Sr at 3.60 to 3.81 Å, where Ba had 12 O at 2.98 Å, 4 Sr at 3.63 Å and 4 Se at 3.63 Å (of which 3 O are now 3.26 to 3.32 Å away), and 2 O atoms have moved 0.7 Å towards the defect's site. At a charge of −3, it has 8 O at 2.23 to 3.11 Å, 3 Se at 3.48 to 3.61 Å and 4 Sr at 3.56 to 3.82 Å, where Ba had 12 O at 2.98 Å, 4 Sr at 3.63 Å and 4 Se at 3.63 Å (of which 1 Se is now 3.86 Å away and 4 O are now 3.18 to 3.36 Å away), and 3 O atoms have moved 0.6 to 0.8 Å towards the defect's site.", "HSE06 often makes so wide a gap too narrow, by a few tenths of an eV or, in the widest, by over 2 eV, so levels may lie further from one edge or both than is given, and one just inside the true gap may be missed."], "on_the_method": {"known_error": "Twenty donors' levels were 0.13 eV from measured ones on average, but the eight deeper than 0.1 eV were 0.3 off and the worst 1.2."}}, "run_times": {"this_property": ["Our DFT code, r²SCAN single point (10 atoms, 4×4×4 k-mesh): 4 s on 4 vCPUs (AMD EPYC 9R45).", "Our DFT code, HSE06 single point with band energies (10 atoms, 4×4×4 k-mesh, bands at 1 k-point): 20 s on 16 vCPUs (Intel Xeon).", "Our DFT code, r²SCAN single point with band energies (10 atoms, 5×5×5 k-mesh, bands at 4 k-points): 9 s on 4 vCPUs (Intel Xeon).", "Our DFT code, r²SCAN DFPT Γ-point phonons, permittivity and Born charges with their ground state (10 atoms, 4×4×4 k-mesh, further k-points of its own for the field's response): 54 s on 4 vCPUs (Intel Xeon Platinum 8488C).", "pydefect, finite-size charge corrections, 28 runs: 1 to 4 s each on 4 vCPUs (AMD EPYC), summing to 63 s.", "Its runs, timed or not, include those on the perfect crystal, and the semilocal search for the defect's structures."]}}